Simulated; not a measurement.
{"formula": "MnGa2I4Br4", "space_group": "C2/m", "property": "refractive index and optical absorption", "method": {"name": "r²SCAN+U+rVV10 by independent particles, moved to HSE06's gap, without excitons, local fields, phonons or spin–orbit coupling", "program": "dft", "known_error": "We have no test on magnets, and in our tests on 54 other crystals with direct gaps over 1.2 eV, it missed the refractive index measured below the gap by 3% on average."}, "notes": ["In a magnet one shift for all transitions is crude, and those within an ion's own shell, which colour many such crystals, are missing. Local fields would lower the index and the absorption most for light polarised perpendicular to its chains. If p, d or f levels of I form a band edge, spin–orbit coupling mixes them, which can brighten a weak or forbidden transition, though not one that parity forbids, and can shrink the spread between polarisations.", "Spin–orbit coupling, which is left out, narrows the band gap by an estimated 0.20 eV, and may move the onsets by as much.", "The onsets share the error of HSE06's gap. We have no test on such magnets, and in our tests on 44 magnetic insulators of 3d metals HSE06 missed the measured gap by 0.7 eV on average.", "The remaining notes are on the crystal's structure and ground state.", "In our tests on five chlorides and bromides, the gap in r²SCAN with a U was up to 1.5 eV too narrow.", "With spin–orbit coupling a gap in r²SCAN+U+rVV10 is usually too narrow, so it needn't be nearer the real one than the gap without.", "r²SCAN+U+rVV10 can choose the wrong magnetic order, or give one to a crystal that really has none."], "caution": "The crystal's structure or ground state is in some doubt; see the notes after the results.", "structure": {"cell": {"a": 13.245, "b": 8.937, "c": 6.618, "beta": 91.52}, "sites": [["Mn", "2a", 0, 0, 0], ["Ga", "4i", 0.1847, 0, 0.6311], ["I", "4i", 0.1881, 0, 0.2461], ["I", "4i", 0.3651, 0, 0.7537], ["Br", "8j", 0.0869, 0.2025, 0.7581]], "relaxed_in": "r²SCAN+U+rVV10 (U = 1.7 eV on Mn)", "starting_structure": "a calculated one from the Open Quantum Materials Database"}, "values": {"refractive_index_at_long_wavelengths": 1.99, "electronic_permittivity": 3.96, "refractive_index_at_589_nm": 2.06, "refractive_index_at_589_nm_by_polarisation": {"along b": 1.94, "at 36° from a": 2.09, "at 38° from c": 2.14}, "birefringence_at_long_wavelengths": 0.164, "birefringence_at_589_nm": 0.199, "abbe_number": 19, "onset_of_direct_absorption_at_1_per_μm_eV": 3.49, "onset_above_band_gap_eV": 0.1, "onset_of_direct_absorption_at_10_per_μm_eV": 4.15, "direct_absorption_at_589_nm_per_μm": 0, "efficiency_of_an_ideal_solar_cell_0.5_μm_thick_by_direct_absorption_percent": 1.3}, "ground_state": {"method": "r²SCAN+U+rVV10", "program": "dft", "energy_above_hull_meV_per_atom": 13, "magnetic_order": "antiferromagnetic"}, "notes_on_the_results": {"notes": ["Every transition is moved up by 0.66 eV, which makes the least direct gap 3.41 eV, as in HSE06. That is also its band gap, to within 0.02 eV.", "The transition across r²SCAN+U+rVV10's least direct gap is forbidden or nearly so: its Kane energy 2|p|²/m is under 0.01 eV. The first transition at that point whose mean Kane energy is 1 eV or more lies 1.50 eV higher.", "Some polarisation reaches 1 per μm at 3.47 eV, and at 3.57 eV all of them do, a spread of 0.09 eV. The first polarisation lies along b and the last nearly perpendicular to the bc plane, 90° apart.", "Up to 10 eV, the mean ε₂, smoothed by 0.1 eV, has peaks of 1.6 at 4.4 eV, 5.3 at 7.1 eV and 6.0 at 8.7 eV.", "The remaining notes are on the crystal's structure and ground state.", "The ground state's band edges weren't searched for again with spin–orbit coupling, so its gap with that may be too wide."]}, "run_times": {"this_property": ["HSE06 single point with band energies (22 atoms, 16 k-points, bands at 4 k-points, spin-polarised): 53 s on 32 vCPUs (Intel Xeon).", "r²SCAN+U+rVV10 single point with independent-particle optics (22 atoms, 48 k-points, 12-point k-mesh for the optics, 280 bands, k·p interpolation between the k-points, spin-polarised): 80 s on 16 vCPUs (AMD EPYC).", "r²SCAN+U+rVV10 single point with independent-particle optics (22 atoms, 48 k-points, 1 k-point for the optics, 63 empty bands, spin-polarised): 71 s on 16 vCPUs (AMD EPYC).", "Together these used 69 vCPU-minutes."]}}